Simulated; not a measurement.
{"film": "amorphous ZrSiO₄", "guest": "Ag", "method": "Plane-wave PAW DFT in our DFT code, at Γ, in fixed periodic cells with one added atom of the guest. Many starts were proposed by a learned potential, and r²SCAN found every structure here, with a cutoff of 330 eV, coarse grids and a held total spin. Energies are single points at those structures, with a free spin and the program's search for lower electronic states, in r²SCAN, r²SCAN+rVV10 and PBEsol at 570 eV, and in HSE06 and DD-PBE0 at 510 eV. (The cutoffs are smooth, and the program's warnings quote their upper ends, 10% higher.) Another method may prefer another site, spin or path than r²SCAN's. DD-PBE0 is PBE0 with 1/ε∞ of exact exchange, here 0.3. A full shell with a wide gap was tested for a magnetic state only in r²SCAN. There is no spin–orbit coupling, and no thermal or zero-point term. A cell's highest filled and lowest empty Kohn–Sham levels are given where they lie at the guest, shifted for its images, which can put them outside the gap.", "cells": "The film is modelled by 6 periodic cells, with no surface, which were chosen from 8 for a low energy, a wide gap and few dangling bonds. First the learned potential PET-MAD-S 1.6 quenched them from the melt at a median rate of about 70 K/ps, with springs to keep hot anions from pairing. r²SCAN, in an earlier build of our DFT code, then aged each by keeping whichever of over 100 local disturbances lowered it, and r²SCAN+rVV10 relaxed it to zero stress. This record uses 2 of them.", "check_against_measurements": "We found no measured energy of solution or charge level to check these against. Ten ions' bonds in silica, two silicate glasses and As₂Se₃ were a mean of 3.7% from those in X-ray absorption, and mostly too long, which missed our mark of 3%. The measured ions have compensating charges nearby, which these lack, and six are in a glass of another composition.", "known_errors": "Cells scatter by a median 0.14 eV, and in 10 trials another seed's first search moved the stablest energy by a mean of 0.15 eV (each about 6% of a typical one), and at worst by 0.65 eV. In cells four times as large, 9 energies at charge +1 moved by a mean of 0.02 eV (about 1%), 16 at +2 by 0.10 eV (2%), and 10 at higher charges by 0.25 eV (5%), and at worst by 0.53 eV. About a tenth of charged sites have a potential that is centred away from the guest, and can be further off. VASP's r²SCAN, at the same structures, differed from 21 energies of solution by a mean of 0.04 eV (1.5%). A search twice as hard found a site over 0.1 eV lower for 16 of 81 charges, and ended that much higher for 3. Real films have rarer and deeper sites, and other defects, than a few small cells do, and their density may differ.", "film_alone": {"atoms_in_a_cell": {"O": 72, "Si": 18, "Zr": 18}, "density_g_per_cm3": 3.84, "r²SCAN_permittivity_at_Γ_as_a_median_of_three_cells": {"static": 10.43, "optical": 3.29}, "gap_at_Γ_eV": {"r²SCAN": 4.34, "r²SCAN+rVV10": 4.32, "PBEsol": 3.81, "HSE06": 5.51, "DD-PBE0": 6.78}}, "definitions": "An energy of solution is that of moving one atom from its own crystal (fcc Ag, relaxed in each semilocal method on a dense mesh), or from the vacuum, to the lowest site found in a cell. Any electrons go to or from the middle of that method's gap. A real contact sets another Fermi level, and each eV higher adds the charge × 1 eV, so a negative energy needn't mean that the metal dissolves. A charge is the whole cell's, and needn't be the guest's oxidation state. Its images are corrected by Kumagai and Oba's scheme. Charges from −1 to +2 were tried. A learned potential relaxed over 100 starts in a cell, in its voids and its bonds, and at each charge r²SCAN relaxed the lowest few and some others. In cell 1 r²SCAN also started from low sites found there for Ta, Na and W. In cell 2 r²SCAN also started from low sites found there for Au, Na and Ti. The guest replaces no atom, so a slow reaction with the film could end lower. A charge has values only if r²SCAN leaves no loose electron, hole or spin in the film in at least half of the cells, though the film's own bonds may take up or give a pair of electrons. A level under 0 or over the gap lies in a band. Two of the film's atoms count as bonded up to 0.33 Å over their covalent radii's sum, unless both are Si, Ge, B or P and they share two or more N, O or C neighbours. A bond is listed as broken or made only if their distance also changes by over 0.5 Å, and a metal's contacts with metals, Si or Ge aren't listed.", "stablest_charge_at_mid-gap": {"r²SCAN": "+1", "r²SCAN+rVV10": "+1", "PBEsol": "+1", "HSE06": "+1", "DD-PBE0": "+1"}, "its_mean_energy_of_solution_eV": {"from_its_crystal": {"r²SCAN": 0.38, "r²SCAN+rVV10": 0.29, "PBEsol": 0.75}, "from_the_free_atom": {"r²SCAN": -2.49, "r²SCAN+rVV10": -2.89, "PBEsol": -2.34, "HSE06": -2.09, "DD-PBE0": -2.2}}, "references'_moments_μB": {"the_free_atom": 1.0}, "mean_charge_levels_over_the_valence_edge_eV": {"r²SCAN": {"+2/+1": 0.08, "+1/−1": 3.69}, "r²SCAN+rVV10": {"+2/+1": 0.09, "+1/−1": 3.68}, "PBEsol": {"+2/+1": -0.03, "+1/−1": 3.21}, "HSE06": {"+2/+1": 0.48, "+1/−1": 4.51}, "DD-PBE0": {"+2/+1": 1.06, "+1/−1": 5.25}}, "methods_agree_on": {"the_stablest_charge": true, "the_sign_from_its_crystal": true, "the_sign_from_the_free_atom": true}, "by_charge": {"−1": {"mean_from_its_crystal_eV": {"r²SCAN": 3.43, "r²SCAN+rVV10": 3.32, "PBEsol": 3.37}, "mean_from_the_free_atom_eV": {"r²SCAN+rVV10": 0.15, "PBEsol": 0.28, "HSE06": 1.42, "DD-PBE0": 1.52}, "r²SCAN_lowest_sites": {"cell 2": {"from_its_crystal_eV": 3.11, "charge_correction_in_that_eV": 0.12, "film's_bonds_changed": {"broken": {"Zr–O": 2}, "made": {"Zr–O": 1}}, "neighbours_Å": "O 2.42, Si 2.46, Zr 3.07", "guest's_Bader_charge_e": -0.06, "cell's_moment_μB": 0, "highest_filled_level": {"over_the_film's_valence_edge_eV": 2.11, "share_on_the_guest": 0.42}, "atoms_within_3.6_Å_of_the_guest_xyz": "O 0.90 0.44 -2.21; Si -0.53 -1.07 2.15; O 1.86 2.07 1.17; Zr 0.22 2.06 2.27; O -0.87 -2.65 1.37; O 0.27 0.24 3.12; O -2.90 0.24 -1.43; O -2.08 -0.78 2.73; O -0.76 -2.11 -2.71"}}}, "+1": {"mean_from_its_crystal_eV": {"r²SCAN": 0.38, "r²SCAN+rVV10": 0.29, "PBEsol": 0.75}, "mean_from_the_free_atom_eV": {"r²SCAN": -2.49, "r²SCAN+rVV10": -2.89, "PBEsol": -2.34, "HSE06": -2.09, "DD-PBE0": -2.2}, "r²SCAN_lowest_sites": {"cell 1": {"charge_correction_in_that_eV": 0.12, "film's_bonds_changed": {"broken": {"Zr–O": 1}}, "neighbours_Å": "O 2.23, O 2.25", "guest's_Bader_charge_e": 0.71, "cell's_moment_μB": 0, "highest_filled_level": {"over_the_film's_valence_edge_eV": 0.27, "share_on_the_guest": 0.63}, "atoms_within_3.6_Å_of_the_guest_xyz": "O 1.04 -1.57 -1.21; O -1.35 1.46 1.05; O -2.64 0.17 -0.93; O 1.98 1.12 -1.71; O 2.23 -0.32 2.31; O -1.79 -2.61 0.87; O 0.26 1.25 3.10; O 0.27 0.02 -3.35; Si -1.13 1.84 2.61; Si 1.82 -2.82 -0.51; O 0.77 -3.34 0.61; Si 1.05 -0.15 3.40; O 0.01 -1.38 3.30"}, "cell 2": {"from_its_crystal_eV": 0.43, "charge_correction_in_that_eV": 0.14, "film's_bonds_changed": "none", "neighbours_Å": "O 2.30, O 2.44, O 2.64, O 2.65", "guest's_Bader_charge_e": 0.73, "cell's_moment_μB": 0, "highest_filled_level": {"over_the_film's_valence_edge_eV": 0.19, "share_on_the_guest": 0.59}, "atoms_within_3.6_Å_of_the_guest_xyz": "O 1.10 -0.13 2.02; O 0.42 -1.93 -1.43; O -1.23 1.25 1.97; O -2.19 0.66 -1.33; O -0.73 2.68 -0.23; O 2.41 1.43 0.07; O 0.80 0.35 -2.70; Si 1.53 -1.00 -2.19; Si -0.59 2.61 1.35; O 2.90 -0.84 -1.43; Zr -0.42 -0.40 3.35; O -0.80 -2.20 2.57; O 0.95 2.98 1.70"}}}, "+2": {"mean_from_its_crystal_eV": {"r²SCAN+rVV10": 2.36, "PBEsol": 2.68}, "mean_from_the_free_atom_eV": {"r²SCAN+rVV10": -0.81, "PBEsol": -0.4, "HSE06": 0.19, "DD-PBE0": 0.13}, "r²SCAN_lowest_sites": {"cell 1": {"charge_correction_in_that_eV": 0.5, "film's_bonds_changed": {"broken": {"Zr–O": 1}, "made": {"Zr–O": 2}}, "neighbours_Å": "O 2.12, O 2.13, O 2.35", "guest's_Bader_charge_e": 1.03, "cell's_moment_μB": 1.0, "guest's_Hirshfeld_moment_μB": 0.42, "lowest_empty_level": {"over_the_film's_valence_edge_eV": -0.24, "share_on_the_guest": 0.43}, "atoms_within_3.6_Å_of_the_guest_xyz": "O 1.12 -1.43 -1.09; O -1.06 1.51 1.07; O -2.17 0.19 -0.88; O 2.17 1.17 -1.68; O -1.60 -2.52 0.84; O 2.40 -0.25 2.26; O 0.47 0.03 -3.28; Si -0.89 1.91 2.65; Si 1.97 -2.71 -0.47; Zr -3.18 -1.19 0.44; Zr -2.60 2.26 -0.28; O 0.49 1.32 3.16; O 0.94 -3.28 0.64; O 0.20 -1.31 3.29"}, "cell 2": {"from_its_crystal_eV": 2.41, "charge_correction_in_that_eV": 0.56, "film's_bonds_changed": "none", "neighbours_Å": "O 2.23, O 2.25, O 2.28, O 2.29", "guest's_Bader_charge_e": 1.05, "cell's_moment_μB": 1.0, "guest's_Hirshfeld_moment_μB": 0.43, "lowest_empty_level": {"over_the_film's_valence_edge_eV": 0.09, "share_on_the_guest": 0.44}, "atoms_within_3.6_Å_of_the_guest_xyz": "O -0.79 1.32 1.61; O 1.40 -0.09 1.76; O -1.66 0.74 -1.38; O 0.71 -1.59 -1.49; O -0.31 2.92 -0.44; Si -0.19 2.78 1.14; Si 1.90 -0.78 -2.28; O 1.23 0.55 -2.88; O -0.49 -2.07 2.40; O 2.79 1.61 -0.11; Zr -0.06 -0.31 3.23; Zr -2.77 -0.71 -2.14"}}}}, "charges_with_no_value": {"0": "In r²SCAN an electron lies in the film, away from the guest, in most or all of the cells."}, "run_times": ["the guest's starting places, by geometry alone, 2 runs: 7 s each on 4 vCPUs (AMD EPYC 9755).", "relaxations with a learned potential, and not DFT, 16 runs (109 atoms): 3 to 19 s each on one shared H100.", "relaxations at each charge, in r²SCAN at the searches' cutoff, in our DFT code, 2 runs (109 atoms): 59 to 72 s each on one H100.", "relaxations at each charge, in r²SCAN at the searches' cutoff, in our DFT code, 6 runs (109 atoms): 122 to 449 s each on 4 vCPUs (AMD EPYC, AMD EPYC 9755).", "single points in r²SCAN, then r²SCAN+rVV10, then PBEsol, with the search for lower states, in our DFT code, 8 runs (108 to 109 atoms): 109 to 395 s each on 8 vCPUs (AMD EPYC, AMD EPYC 9755).", "single points in HSE06, then DD-PBE0, with the search for lower states, in our DFT code, 2 runs (108 atoms): 16 to 18 s each on one H200.", "relaxations of the film with the guest taken out, in r²SCAN at the searches' cutoff, in our DFT code, 2 runs (108 atoms): 235 to 382 s each on 4 vCPUs (AMD EPYC 9755).", "single points in HSE06, then DD-PBE0, with the search for lower states, in our DFT code, 6 runs (109 atoms): 16 to 48 s each on one H100.", "the free atom in r²SCAN, in our DFT code (1 atoms): 19 s on 8 vCPUs (AMD EPYC).", "the free atom in r²SCAN+rVV10, in our DFT code (1 atoms): 20 s on 8 vCPUs (AMD EPYC).", "the free atom in PBEsol, in our DFT code (1 atoms): 10 s on 8 vCPUs (AMD EPYC).", "the free atom in HSE06, in our DFT code (1 atoms): 25 s on 8 vCPUs (AMD EPYC).", "the free atom in DD-PBE0, in our DFT code (1 atoms): 42 s on 8 vCPUs (AMD EPYC).", "the guest's own crystal, relaxed in r²SCAN, in our DFT code (1 atoms): 9 s on 8 vCPUs (AMD EPYC).", "the guest's own crystal, relaxed in r²SCAN+rVV10, in our DFT code (1 atoms): 10 s on 8 vCPUs (AMD EPYC).", "the guest's own crystal, relaxed in PBEsol, in our DFT code (1 atoms): 7 s on 8 vCPUs (AMD EPYC)."]}